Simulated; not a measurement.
{"title": "H* + H* → H₂(g), at two bonded surface atoms (Ga–H and N–H) on GaN(11-20)", "sort": "recombinative desorption", "process": "epitaxy on GaN from the vapour, or its doping, pretreatment or contamination", "equation": "H* + H* → H₂(g)", "surface": "GaN(11-20): the unreconstructed a-plane. It is clean but for the reacting site. The site is two bonded surface atoms (Ga and N), which each bear H. In the equation, * marks a group on the surface.", "series": [{"series": "recombinative desorption, as the face changes (reaction: H* + H* → H₂(g); crystal: GaN; cover of the other sites: none; at two bonded surface atoms (Ga–H and N–H))", "what_changes": "the face", "here": "(11-20)"}, {"series": "recombinative desorption, as the reaction changes (crystal: GaN; face: (11-20); cover of the other sites: none; site: two bonded surface atoms)", "what_changes": "the reaction", "here": "H* + H* → H₂(g), at two bonded surface atoms (Ga–H and N–H)"}, {"series": "recombinative desorption, as the crystal changes (reaction: H* + H* → H₂(g); face: (11-20); cover of the other sites: none; site: two bonded surface atoms)", "what_changes": "the crystal", "here": "GaN, at two bonded surface atoms (Ga–H and N–H)"}], "method": {"slab": "The slab has 5 atomic layers, and was built at the bulk's r²SCAN+rVV10 lattice constants. Its lowest layer is held, as is the underside's ending of H. The top's reconstruction and cover were chosen, and weren't tested against others. For this record DFT relaxed all but the 32 held atoms of the slab's 98 (Ga₄₀N₄₀H₁₈), in a periodic cell of 11.01 by 10.35 Å at 90° (1.14 nm²) that is 22.5 Å high.", "dft": "Plane-wave PAW DFT in our DFT code, with a cutoff of 510 eV (around which the plane waves fade out), a 2×2 mesh of k-points shifted from Γ by 0.5 and 0.5 of a step, Gaussian smearing of 0.02 eV and a dipole correction. Each gas is one molecule in a box, at the same cutoff. Structures were converged on r²SCAN+rVV10's own forces, to 0.03 eV/Å unless a doubt says otherwise, by our optimiser, in which a learned potential only chooses the next point. Each energy is then a single point with a search for lower electronic states, magnetic ones included. The values in HSE06-D3(BJ), rev-vdW-DF2, RPBE and ωB97M-V are such single points on r²SCAN+rVV10's structures, and not those methods' own minima or saddles. RPBE has no dispersion term, so can put a state that dispersion binds, as it does a large adsorbed molecule, far too high.", "search": "Paths were searched with the potential PET-MAD (PET-MAD-S 1.6, learned from r²SCAN without spin), with D3(BJ) added. From 1 choice of reacting atoms it relaxed 95 poses with the bonds half made, tried to climb from 1 of them to saddles, and drove the bonds from 10 other starts, and found 11 paths, repeats included. One of the lowest paths was then tried in DFT. Each saddle has a negative curvature in DFT, and was followed down on both sides. A lower path, or another reaction altogether, may exist.", "zero_point_terms": "They are harmonic, from the vibrations of 8 atoms at and around the reacting bonds, with all the others held. Each is for r²SCAN+rVV10's own states, and needn't suit a method whose value is between others.", "warnings": "The optimiser's points go through the program's interface for dynamics, which can warn of a trajectory's energy whenever the search jumps to an unrelated structure. A real change of electronic state at a given structure shows against its single point, and is then listed as a doubt."}, "known_errors": ["This sort of step missed our check against measurements. Against 6 measured barriers to the desorption of H₂ from Si, Ge and diamond, and of HCl and HBr from Ge, with zero-point terms added and the lowest of our mechanisms for each, r²SCAN+rVV10 was off by 0.33 eV on average (15% of their mean size), and too high in 4. On the same structures the error was 0.34 eV (15%) in HSE06-D3(BJ), 0.43 eV (19%) in rev-vdW-DF2, 0.49 eV (21%) in RPBE. Of 8 differences over 0.3 eV between those cases, r²SCAN+rVV10 had the right sign in 8, and was off by 0.63 eV (39%) on average. Most of the references rest on desorption peaks with an assumed prefactor, and are uncertain by about 15%. The largest misses, on diamond, are each for one mechanism. ", "In 94 random steps of this kind, a second search with two to four times the tries found a path more than 0.1 eV lower, or one with no barrier, in 6, where barriers averaged 1.0 eV. Six slower ones hadn't ended, and neither search can find a mechanism that wasn't among its routes.", "On our structures, mostly of non-metals, VASP's single points repeated 133 of r²SCAN+rVV10's barriers to 0.008 eV on average (1% of their mean size), and 159 reaction energies to 0.012 eV (1%). A finer k-mesh moved such values by under 0.01 eV on average (under 1%), and by 0.17 eV at most.", "Energies are electronic ones, extrapolated to no smearing, with no zero-point, thermal or entropy terms and no spin–orbit coupling. They hold for this slab and coverage, and the slab's size wasn't varied for this case."], "reacting_bonds": {"site_and_mechanism": "the two groups join and leave", "bonds_to_form": ["H97–H98"], "bonds_to_break": ["Ga10–H97", "N7–H98"]}, "outcome": "One saddle was found on the path.", "values": [{"quantity": "barrier", "definition": "The energy of the saddle less that of the surface before the step.", "eV": {"r²SCAN+rVV10": 2.09, "HSE06-D3(BJ)": 2.14, "rev-vdW-DF2": 2.04, "RPBE": 2.04, "ωB97M-V": 2.3}, "agreement": "The slab's 4 methods with dispersion span 0.26 eV, or 12% of r²SCAN+rVV10's value.", "zero_point_term_to_add_eV": {"r²SCAN+rVV10": -0.14}}, {"quantity": "reverse barrier", "definition": "The energy of the saddle less that of the path's end.", "eV": {"r²SCAN+rVV10": 1.01, "HSE06-D3(BJ)": 1.02, "rev-vdW-DF2": 1.05, "RPBE": 1.09, "ωB97M-V": 1.17}, "agreement": "The slab's 4 methods with dispersion span 0.16 eV, or 16% of r²SCAN+rVV10's value.", "zero_point_term_to_add_eV": {"r²SCAN+rVV10": 0.0}}, {"quantity": "reaction energy", "definition": "The energy of the products apart less that of the surface before the step. It's negative where the step releases energy. The surface after is the lowest of 2 relaxed forms.", "eV": {"r²SCAN+rVV10": 1.23, "HSE06-D3(BJ)": 1.29, "rev-vdW-DF2": 1.07, "RPBE": 0.87, "ωB97M-V": 1.29}, "agreement": "The slab's 4 methods with dispersion agree on the sign, and span 0.22 eV, or 18% of r²SCAN+rVV10's value. RPBE, without dispersion, has the same sign as r²SCAN+rVV10.", "zero_point_term_to_add_eV": {"r²SCAN+rVV10": -0.22}}, {"quantity": "reaction energy before anything leaves", "definition": "The energy of the path's end less that of the surface before the step.", "eV": {"r²SCAN+rVV10": 1.08, "HSE06-D3(BJ)": 1.13, "rev-vdW-DF2": 0.99, "RPBE": 0.95, "ωB97M-V": 1.13}, "agreement": "The slab's 4 methods with dispersion agree on the sign, and span 0.14 eV, or 13% of r²SCAN+rVV10's value. RPBE, without dispersion, has the same sign as r²SCAN+rVV10.", "zero_point_term_to_add_eV": {"r²SCAN+rVV10": -0.14}}, {"quantity": "desorption energy of what leaves", "definition": "The energy of the products apart less that of the path's end. It includes the surface's relaxation afterwards, and no barrier to it was searched for.", "eV": {"r²SCAN+rVV10": 0.15, "HSE06-D3(BJ)": 0.17, "rev-vdW-DF2": 0.09, "RPBE": -0.08, "ωB97M-V": 0.16}, "agreement": "The slab's 4 methods with dispersion agree on the sign, and span 0.08 eV, or 53% of r²SCAN+rVV10's value. RPBE, without dispersion, has the opposite sign to r²SCAN+rVV10.", "zero_point_term_to_add_eV": {"r²SCAN+rVV10": -0.08}}], "rate_constants": {"about": "log₁₀ of rates in s⁻¹ over one saddle at one site, by harmonic transition-state theory. Each takes its method's energies, and r²SCAN+rVV10's quantum vibrations of the atoms that the zero-point terms cover, with those under 50 cm⁻¹ raised to that. The spread is that of the methods with dispersion. It isn't the whole error, since tunnelling, other paths, anharmonic motion and the other atoms' entropy are left out. None is given where a barrier is too low for the theory, or from a molecule that the method binds by under 3kT. They haven't been checked against measurements, and aren't rates of growth or etching.", "tables": [{"of": "From the surface before the step over the saddle.", "rates": [{"celsius": 700, "log10_per_second": {"r²SCAN+rVV10": 2.9, "HSE06-D3(BJ)": 2.6, "rev-vdW-DF2": 3.2, "RPBE": 3.2, "ωB97M-V": 1.8}, "spread_in_decades": 1.4}, {"celsius": 900, "log10_per_second": {"r²SCAN+rVV10": 4.7, "HSE06-D3(BJ)": 4.4, "rev-vdW-DF2": 4.9, "RPBE": 4.9, "ωB97M-V": 3.8}, "spread_in_decades": 1.1}, {"celsius": 1100, "log10_per_second": {"r²SCAN+rVV10": 5.9, "HSE06-D3(BJ)": 5.7, "rev-vdW-DF2": 6.1, "RPBE": 6.1, "ωB97M-V": 5.1}, "spread_in_decades": 1.0}]}]}, "states": {"about": "All of these are r²SCAN+rVV10's, unless a key names another method. An atom's number is its place in the cell, and a bonded neighbour is any atom within about 1.3 times the sum of the covalent radii, which at a saddle can be a mere contact. Energies count from the surface before the step, with any arriving gas far away. An imaginary wavenumber is from DFT's curvature along a direction that the optimiser's model gave, so its size is a lower limit. Stiff vibrations are the harmonic ones above 1300 cm⁻¹, of the atoms around the reacting bonds alone. A slab's gap and edges are those of the whole thin slab at its k-points, surface states and underside included, so they aren't the material's own. Those points omit Γ, so they can overstate even the slab's gap, and serve only to compare states. Where a molecule has no bound empty level, its LUMO is a state of its box. The dipole is the whole cell's, and is positive where its positive end is on top.", "in_order": [{"state": "the surface before the step", "is": "a minimum", "energy_eV": 0.0, "lengths_Å": {"H97–H98": 3.07, "Ga10–H97": 1.54, "N7–H98": 1.02}, "stiff_vibrations_per_cm": [1997, 3463], "bonded_neighbours_Å": {"N7": "H98 1.02, Ga5 1.89, Ga25 1.96, Ga10 2.06", "Ga10": "H97 1.54, N12 1.88, N24 2.00, N7 2.06", "H97": "Ga10 1.54", "H98": "N7 1.02"}, "bader_charges_e": {"N7": -1.47, "Ga10": 1.51, "H97": -0.38, "H98": 0.37}, "gap_eV": {"r²SCAN+rVV10": 2.69, "HSE06-D3(BJ)": 3.55}, "band_edges_from_the_vacuum_eV": {"r²SCAN+rVV10": {"highest_filled": -5.7, "lowest_empty": -3.01}, "HSE06-D3(BJ)": {"highest_filled": -6.16, "lowest_empty": -2.61}}, "dipole_e_Å": 0.09}, {"state": "the path's start", "is": "a minimum", "energy_eV": 0.0, "lengths_Å": {"H97–H98": 3.07, "Ga10–H97": 1.54, "N7–H98": 1.02}}, {"state": "the saddle", "is": "a saddle", "energy_eV": 2.09, "lengths_Å": {"H97–H98": 1.0, "Ga10–H97": 1.81, "N7–H98": 1.43}, "angles_deg": {"Ga10–H97–H98": 73, "N7–H98–H97": 147}, "imaginary_wavenumber_per_cm": 1421, "stiff_vibrations_per_cm": [1636, 1749], "bonded_neighbours_Å": {"N7": "Ga5 1.85, Ga25 1.92, Ga10 1.98", "Ga10": "H98 1.80, H97 1.81, N12 1.84, N24 1.92, N7 1.98", "H97": "H98 1.00, Ga10 1.81", "H98": "H97 1.00, Ga10 1.80"}, "bader_charges_e": {"N7": -1.58, "Ga10": 1.61, "H97": -0.35, "H98": 0.3}, "gap_eV": {"r²SCAN+rVV10": 3.03, "HSE06-D3(BJ)": 3.88}, "dipole_e_Å": 0.05}, {"state": "the path's end", "is": "a minimum", "energy_eV": 1.08, "lengths_Å": {"H97–H98": 0.75, "Ga10–H97": 2.37, "N7–H98": 3.13}, "stiff_vibrations_per_cm": [4230], "bonded_neighbours_Å": {"N7": "Ga5 1.83, Ga10 1.86, Ga25 1.91", "Ga10": "N12 1.84, N7 1.86, N24 1.92", "H97": "H98 0.75", "H98": "H97 0.75"}, "bader_charges_e": {"N7": -1.58, "Ga10": 1.6, "H97": 0.03, "H98": -0.01}, "gap_eV": {"r²SCAN+rVV10": 3.16, "HSE06-D3(BJ)": 4.01}, "dipole_e_Å": 0.14}, {"state": "the surface after the step", "is": "a minimum", "bonded_neighbours_Å": {"N7": "Ga5 1.83, Ga10 1.85, Ga25 1.92", "Ga10": "N12 1.83, N7 1.85, N24 1.92"}, "bader_charges_e": {"N7": -1.58, "Ga10": 1.56}, "gap_eV": {"r²SCAN+rVV10": 3.13, "HSE06-D3(BJ)": 3.98}, "band_edges_from_the_vacuum_eV": {"r²SCAN+rVV10": {"highest_filled": -6.19, "lowest_empty": -3.05}, "HSE06-D3(BJ)": {"highest_filled": -6.61, "lowest_empty": -2.63}}, "dipole_e_Å": 0.05}, {"state": "the leaving gas", "is": "a molecule of H₂", "lengths_Å": {"H97–H98": 0.74}, "stiff_vibrations_per_cm": [4434], "bonded_neighbours_Å": {"H97": "H98 0.74", "H98": "H97 0.74"}, "bader_charges_e": {"H97": 0.0, "H98": 0.0}, "homo_lumo_gap_eV": {"r²SCAN+rVV10": 10.91, "HSE06-D3(BJ)": 11.49}}]}, "structures": {"about": "Positions in Å of the reacting groups and the atoms that hold them, with the vacuum along +z. The slab is periodic in its plane, so two bonded atoms may be printed a cell apart. The minima and saddles are r²SCAN+rVV10's.", "the path's start": "Ga5 4.78 2.67 13.43; N7 4.60 4.54 13.62; Ga10 6.52 5.25 13.82; N12 6.42 7.12 13.63; N24 7.30 4.56 12.11; Ga25 3.66 5.22 12.05; H97 7.11 4.64 15.11; H98 4.11 4.80 14.48", "the saddle": "Ga5 4.76 2.71 13.42; N7 4.57 4.53 13.65; Ga10 6.39 5.31 13.57; N12 6.44 7.15 13.63; N24 7.35 4.55 12.09; Ga25 3.64 5.20 12.11; H97 6.21 4.77 15.29; H98 5.31 4.67 14.86", "the path's end": "Ga5 4.77 2.73 13.44; N7 4.58 4.54 13.65; Ga10 6.26 5.31 13.47; N12 6.44 7.13 13.65; N24 7.33 4.56 12.07; Ga25 3.66 5.19 12.11; H97 7.80 4.68 15.16; H98 7.18 4.29 15.36"}, "run_times": ["relaxations with the learned potential PET-MAD and D3(BJ) (98 atoms): 29 s on 8 vCPUs (Intel Xeon).", "search for the step's paths with the learned potential PET-MAD and D3(BJ) (98 atoms): 405 s on 16 vCPUs (Intel Xeon).", "r²SCAN+rVV10 relaxation in our DFT code, with the learned potential PET-MAD choosing the steps, 3 runs (96 to 98 atoms): 57 to 103 s each on 16 vCPUs (AMD EPYC, Intel Xeon).", "r²SCAN+rVV10 single point in our DFT code, with a search for lower electronic states, 7 runs (96 to 98 atoms): 67 to 309 s each on 16 vCPUs (AMD EPYC, Intel Xeon).", "r²SCAN+rVV10 search for saddles and their ends in our DFT code, with the learned potential PET-MAD choosing the steps (98 atoms): 1,025 s on 16 vCPUs (Intel Xeon).", "r²SCAN+rVV10 relaxation of a molecule in our DFT code, with the learned potential PET-MAD choosing the steps (2 atoms): 18 s on 8 vCPUs (Intel Xeon).", "r²SCAN+rVV10 single point of a molecule in our DFT code, with a search for lower electronic states (2 atoms): 36 s on 8 vCPUs (Intel Xeon).", "rev-vdW-DF2 single point of a molecule in our DFT code, with a search for lower electronic states (2 atoms): 46 s on 8 vCPUs (Intel Xeon).", "RPBE single point of a molecule in our DFT code, with a search for lower electronic states (2 atoms): 24 s on 8 vCPUs (Intel Xeon).", "HSE06-D3(BJ) single point of a molecule in our DFT code, with a search for lower electronic states (2 atoms): 48 s on 8 vCPUs (Intel Xeon).", "ωB97M-V single point of a molecule in our DFT code, with a search for lower electronic states (2 atoms): 140 s on 8 vCPUs (Intel Xeon).", "rev-vdW-DF2 single point in our DFT code, with a search for lower electronic states (98 atoms): 87 s on 16 vCPUs (AMD EPYC).", "RPBE single point in our DFT code, with a search for lower electronic states (98 atoms): 106 s on 16 vCPUs (Intel Xeon).", "HSE06-D3(BJ) single point in our DFT code, with a search for lower electronic states (98 atoms): 575 s on 16 vCPUs (Intel Xeon).", "ωB97M-V single point in our DFT code, with a search for lower electronic states (98 atoms): 1,604 s on 16 vCPUs (AMD EPYC).", "rev-vdW-DF2 single points on 3 structures in our DFT code, with a search for lower electronic states (98 atoms): 152 s on 16 vCPUs (AMD EPYC).", "RPBE single points on 3 structures in our DFT code, with a search for lower electronic states (98 atoms): 130 s on 16 vCPUs (AMD EPYC).", "HSE06-D3(BJ) single points on 3 structures in our DFT code, with a search for lower electronic states (98 atoms): 1,242 s on 16 vCPUs (AMD EPYC).", "ωB97M-V single points on 3 structures in our DFT code, with a search for lower electronic states (98 atoms): 14,060 s on 16 vCPUs (Intel Xeon).", "r²SCAN+rVV10 force constants by finite differences in our DFT code, 4 runs (96 to 98 atoms): 398 to 948 s each on 16 vCPUs (AMD EPYC, Intel Xeon).", "r²SCAN+rVV10 force constants by finite differences in our DFT code (2 atoms): 136 s on 8 vCPUs (Intel Xeon)."]}